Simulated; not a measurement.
{"formula": "LaZnSn", "space_group": "P-6m2", "property": "Mössbauer parameters", "of": {"nucleus": "119Sn"}, "method": {"name": "r²SCAN", "program": "dft", "known_error": "In our tests its isomer shifts missed 27 measured ones by 0.12 mm/s on average, and its splittings were typically a quarter off, and too large for tin(II)."}, "notes": ["The parameters are for atoms at rest. Velocities are for the γ ray of 23.87 keV. The splitting has the sign of eQVzz, for the excited level's tabulated quadrupole moment Q of −132 mb (Stone, IAEA, INDC(NDS)-0833, 2021).", "The isomer shift is against CaSnO₃ or SnO₂, from the density at the nucleus by a straight line that is fitted to the measured shifts of 27 sites. How well it ranks similar crystals hasn't been tested.", "Spin–orbit coupling is left out, which can move the gradients at and beside Sn. In our tests it moved some heavy elements' by next to nothing, and Bi's in Bi₂Se₃ by over half."], "caution": "The crystal's structure or ground state is in some doubt; see the notes after the results.", "structure": {"cell": {"a": 4.512, "c": 4.498}, "sites": [["La", "1a", 0, 0, 0], ["Zn", "1d", "1/3", "2/3", 0.5], ["Sn", "1f", "2/3", "1/3", 0.5]], "relaxed_in": "r²SCAN", "starting_structure": "a guess, made by putting other elements into a structure that a learned potential had relaxed, and scaling its cell"}, "values": {"sites": {"Sn": {"isomer_shift_mm_per_s": 1.69, "quadrupole_splitting_mm_per_s": 0.44, "Vzz_1e21_V_per_m2": -5.36, "asymmetry": 0, "Vzz_axis": "along c"}}}, "ground_state": {"method": "r²SCAN", "program": "dft", "energy_above_hull_meV_per_atom": 45, "magnetic_order": "none"}, "notes_on_the_results": {"notes": ["By Löwdin's projections, Sn's valence shell holds 1.46 s and 3.55 p electrons, of which the p orbital along the axis of Vzz holds 1.21 electrons, and the two across it 1.17 each on average. These counts move charge from anions to cations, so they compare only between sites with like neighbours, and to about 0.03 electron. In our tests an imbalance of under 0.2 electron followed the gradient poorly. In a few test crystals an s electron was worth about +3.6 mm/s of shift, and a p electron −0.4.", "The remaining notes are on the crystal's structure and ground state.", "The crystal lies 45 meV per atom above another structure of this formula, one from the Materials Project in space group P6_3/mmc."]}, "run_times": {"this_property": ["r²SCAN single point with electric field gradients (3 atoms, 25×25×25 k-mesh): 31 s on 16 vCPUs (Intel Xeon).", "r²SCAN single point with electric field gradients (3 atoms, 18×18×18 k-mesh): 37 s on 4 vCPUs (Intel Xeon).", "r²SCAN single point (3 atoms, 15×15×15 k-mesh): 42 s on 4 vCPUs (Intel Xeon).", "Together these used 14 vCPU-minutes."]}}